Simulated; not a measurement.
{"series": "B adatoms on metals' bcc (100) faces", "what_changes": "the substrate's metal", "about": "These values are gathered from the members' own records, and the series may have further members that aren't given here. A pair of members is compared in the methods that have both. The methods disagree on it if two put it in opposite orders, each by more than any stated margin, and it's otherwise too close to tell if one is within that margin. Signs are counted likewise. A percentage is null where the mean size is within the margin. Agreement between methods doesn't show that they're right.", "quantities": [{"quantity": "barrier for hopping, in the easiest direction, in eV", "methods_and_checks": ["Plane-wave PAW in the DFT code. Sites and paths were searched on a learned potential that was corrected to each member's first method, and were converged in every semilocal one, while any hybrid's values are single points. A barrier for hopping is the highest saddle on the lowest route that was found from the adatom's lowest site to a copy of it, less that site's energy. On flat faces, mostly of metals, r²SCAN+rVV10's barriers have a median error of 26% against 87 measurements, which misses our mark of 20%."], "members": [{"member": "Fe(100)", "RPBE": 1.323, "r²SCAN+rVV10": 1.484}, {"member": "Nb(100)", "note": "Its own record lists a doubt.", "r²SCAN+rVV10": 1.888, "PBEsol": 1.87, "RPBE": 1.79}, {"member": "Mo(100)", "note": "Its own record lists a doubt.", "PBEsol": 1.777, "r²SCAN+rVV10": 1.807, "RPBE": 1.715}, {"member": "Ta(100)", "r²SCAN+rVV10": 2.193, "PBEsol": 2.136, "RPBE": 2.01}, {"member": "W(100)", "note": "Its own record lists a doubt.", "r²SCAN+rVV10": 2.223, "PBEsol": 2.127, "RPBE": 2.024}], "agreement": {"margin": 0.02, "r²SCAN+rVV10 against RPBE": {"on_each_member's_sign": {"agree": 5, "disagree": 0}, "on_each_pair's_order": {"agree": 9, "disagree": 0, "too_close_to_tell": 1}, "mean_difference": 0.147, "mean_absolute_difference_as_percent_of_the_mean_size": 8.3, "mean_absolute_difference_in_changes_between_members_as_percent_of_their_mean_size": 17.6}, "PBEsol against RPBE": {"on_each_member's_sign": {"agree": 4, "disagree": 0}, "on_each_pair's_order": {"agree": 5, "disagree": 0, "too_close_to_tell": 1}, "mean_difference": 0.0927, "mean_absolute_difference_as_percent_of_the_mean_size": 4.9, "mean_absolute_difference_in_changes_between_members_as_percent_of_their_mean_size": 18.7}}}, {"quantity": "adsorption energy, in eV", "methods_and_checks": ["Plane-wave PAW in the DFT code. Sites and paths were searched on a learned potential that was corrected to each member's first method, and were converged in every semilocal one, while any hybrid's values are single points. An adsorption energy is from the clean slab and the free atom, and is negative where the atom binds. Against 26 measured adsorption energies of metal atoms, nearly all on metals, r²SCAN+rVV10's median error is 26% (0.53 eV; always guessing the measured median gives 15%), and it binds too strongly in 21. That misses our mark of 10%."], "members": [{"member": "Fe(100)", "RPBE": -6.492, "r²SCAN+rVV10": -6.688}, {"member": "Nb(100)", "note": "Its own record lists a doubt.", "r²SCAN+rVV10": -7.543, "PBEsol": -7.836, "RPBE": -6.988}, {"member": "Mo(100)", "note": "Its own record lists a doubt.", "PBEsol": -8.119, "r²SCAN+rVV10": -7.64, "RPBE": -7.173}, {"member": "Ta(100)", "r²SCAN+rVV10": -7.598, "PBEsol": -7.834, "RPBE": -6.997}, {"member": "W(100)", "note": "Its own record lists a doubt.", "r²SCAN+rVV10": -7.967, "PBEsol": -8.216, "RPBE": -7.296}], "agreement": {"margin": 0.02, "all methods": {"on_each_member's_sign": {"agree": 5, "disagree": 0}, "on_each_pair's_order": {"agree": 9, "disagree": 0, "too_close_to_tell": 1}}, "r²SCAN+rVV10 against RPBE": {"on_each_member's_sign": {"agree": 5, "disagree": 0}, "on_each_pair's_order": {"agree": 9, "disagree": 0, "too_close_to_tell": 1}, "mean_difference": -0.498, "mean_absolute_difference_as_percent_of_the_mean_size": 7.1, "mean_absolute_difference_in_changes_between_members_as_percent_of_their_mean_size": 60.5}, "PBEsol against RPBE": {"on_each_member's_sign": {"agree": 4, "disagree": 0}, "on_each_pair's_order": {"agree": 5, "disagree": 0, "too_close_to_tell": 1}, "mean_difference": -0.888, "mean_absolute_difference_as_percent_of_the_mean_size": 12.5, "mean_absolute_difference_in_changes_between_members_as_percent_of_their_mean_size": 36.3}}}]}